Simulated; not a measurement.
{"formula": "KGaSnTe3", "space_group": "Cmcm", "property": "electric field gradients and quadrupole couplings", "method": {"name": "r²SCAN+rVV10", "program": "dft", "known_error": "In our tests on 74 crystals, 83 quadrupole couplings of various elements lay typically 10% from the measured ones, and within 25% four times in five, though small ones can be far off."}, "notes": ["The gradients are for atoms at rest. Vzz is the tensor's principal value of largest size. A coupling is the size of eQVzz/h, for the isotope's tabulated quadrupole moment Q (Stone, IAEA, INDC(NDS)-0833, 2021). A site's number counts its element's sites in the structure's order.", "Spin–orbit coupling is left out, which can move the gradients at and beside Sn and Te. In our tests it moved some heavy elements' by next to nothing, and Bi's in Bi₂Se₃ by over half."], "caution": "Some of these results are doubtful; see the notes after them.", "structure": {"cell": {"a": 4.433, "b": 15.285, "c": 11.834}, "sites": [["K", "4c", 0, 0.2563, 0.25], ["Ga", "4c", 0, 0.5461, 0.25], ["Sn", "4a", 0, 0, 0], ["Te", "4c", 0, 0.9393, 0.25], ["Te", "8f", 0, 0.362, 0.5649]], "relaxed_in": "r²SCAN+rVV10", "starting_structure": "a calculated one from the Open Quantum Materials Database"}, "values": {"sites": {"K": {"Vzz_1e21_V_per_m2": 0.28, "asymmetry": 0.42, "isotope": "39K", "quadrupole_coupling_size_MHz": 0.408, "highest_NQR_line_MHz": 0.21}, "Ga": {"Vzz_1e21_V_per_m2": -5.29, "asymmetry": 0.49, "Vzz_axis": "along c", "isotope": "69Ga", "quadrupole_coupling_size_MHz": 21.9, "highest_NQR_line_MHz": 11.4}, "Sn": {"Vzz_1e21_V_per_m2": 0.79, "asymmetry": 0.06}, "Te1": {"Vzz_1e21_V_per_m2": 17.2, "asymmetry": 0.56}, "Te2": {"Vzz_1e21_V_per_m2": 27.5, "asymmetry": 0.11}}}, "ground_state": {"method": "r²SCAN+rVV10", "program": "dft", "energy_above_hull_meV_per_atom": 33, "magnetic_order": "none"}, "notes_on_the_results": {"notes": ["By Löwdin's projections, Ga's p orbital along the axis of Vzz holds 0.65 electrons, and the two across it 0.62 each on average. These counts move charge from anions to cations, so they compare only between sites with like neighbours, and to about 0.03 electron. In our tests an imbalance of under 0.2 electron followed the gradient poorly.", "At K, Sn, Te1 and Te2, a coarser mesh of k-points may change the gradient by up to a quarter, or by 0.04 × 10²¹ V/m² where it is small."]}, "run_times": {"this_property": ["r²SCAN+rVV10 single point with electric field gradients, 2 runs (12 atoms): 14 s (288 k-points) and 19 s (576 k-points) on 16 vCPUs (Intel Xeon).", "r²SCAN+rVV10 single point (12 atoms, 288 k-points): 42 s on 16 vCPUs (Intel Xeon).", "Together these used 20 vCPU-minutes."]}}